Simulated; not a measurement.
{"formula": "YCoOs", "space_group": "Imma", "property": "relaxed structure and formation energy", "method": {"name": "r²SCAN", "program": "dft", "known_error": "On magnetic metals in our tests, it missed measured formation enthalpies by 0.08 eV per atom and volumes by 2% on average. Its competing phases and elements may have used any of our builds. Put on one zero, their energies agreed within 0.13 meV per atom in nine of ten, but about one magnetic run in fifty ended in another state."}, "notes": ["A learned potential took the relaxation's first steps, and DFT finished it. No distortion of lower symmetry was looked for, except any that an order of spins or orbitals brings, so the crystal may be unstable against one.", "The values with spin–orbit coupling rest on a further run, with no atom moved and the spins started along c. All the others leave it out.", "The hull is built from a list of measured and predicted phases of these elements, in the same method. Most of those were relaxed by a learned potential and then loosely by DFT, which in a few left the potential's cell as it was.", "In our tests the cohesive energies of 22 transition metals missed by 0.4 eV per atom on average, and a compound carries its elements' errors in proportion.", "The states at the Fermi level are averaged over about 0.1 eV.", "The formation energy is relative to hcp Y (ferromagnetic in r²SCAN, unlike the real metal; the moments lower that metal by about 40 meV per Y atom), ferromagnetic fcc Co (lower in r²SCAN than its usual form) and hcp Os.", "Our list of phases has no other structure of this formula, so none was compared.", "r²SCAN puts the magnetic metals Cr, Fe and Co too low in energy beside many of their compounds, so one that has been made can seem unstable, most of all where that element is among its competing phases. In our tests, the formation energies of CoSb, Co₂P, Zr₂Co, HfCo₂, FeGe, FeSi and Cr₃Si lay about 0.1 to 0.2 eV per atom above measured ones, but those of Pt's alloys with Cr or Fe (CrPt₃, FePt, FePt₃ and Fe₃Pt) lay about as far below.", "r²SCAN can give a metal moments that are too large, or that the real one lacks, and can choose the wrong order."], "caution": "Some of these results are doubtful; see the notes after them.", "structure": {"cell": {"a": 5.131, "b": 5.366, "c": 7.362}, "sites": [["Y", "4e", 0, 0.25, 0.62], ["Co", "4a", 0, 0, 0], ["Os", "4c", 0.25, 0.25, 0.25]], "relaxed_in": "r²SCAN", "before_relaxation": {"source": "a calculated one, made by putting other elements into a structure from the Materials Project or the Crystallography Open Database and relaxing it with the learned potential PET-OMat", "space_group": "Imma", "cell": {"a": 5.136, "b": 5.268, "c": 7.424}, "sites": [["Y", "4e", 0, 0.25, 0.6231], ["Co", "4a", 0, 0, 0], ["Os", "4c", 0.25, 0.25, 0.25]]}}, "values": {"formation_energy_eV_per_atom": -0.259, "energy_above_hull_meV_per_atom": 0, "cohesive_energy_eV_per_atom": 5.91, "band_gap_eV": 0.0, "states_at_fermi_level_per_eV_per_atom": 0.46, "unenhanced_sommerfeld_coefficient_mJ_per_K2_per_mol_of_atoms": 1.08, "density_g_per_cm3": 11.08, "volume_Å3_per_atom": 16.89, "magnetic_order": "antiferromagnetic", "kind_of_order_is_decided_in_this_method": true, "net_moment_μB_per_formula_unit": 0.0, "formation_energy_with_spin_orbit_eV_per_atom": -0.264, "band_gap_with_spin_orbit_eV": 0.0, "states_at_fermi_level_with_spin_orbit_per_eV_per_atom": 0.48, "dimensions_of_bonding": 3, "is_polar": false, "nearest_neighbours_Å": {"Os–Os": 2.57, "Co–Os": 2.61, "Y–Os": 3.01}, "neighbours": {"Y": "6 Os (2 at 3.01 and 4 at 3.12 Å), 6 Co (4 at 3.03 and 2 at 3.10 Å) and 4 Y (2 at 3.20 and 2 at 3.21 Å)", "Co": "4 Os at 2.61 Å, 2 Co at 2.68 Å and 6 Y (4 at 3.03 and 2 at 3.10 Å) [icosahedron]", "Os": "2 Os at 2.57 Å, 4 Co at 2.61 Å and 6 Y (2 at 3.01 and 4 at 3.12 Å) [icosahedron]"}, "lowest_mixture_of_other_formulas": [{"formula": "YOs2", "space_group": "P6_3/mmc", "share_of_atoms": 0.469, "formation_energy_eV_per_atom": -0.328, "structure_is_from": "the Materials Project"}, {"formula": "Y3Co8", "space_group": "Im-3m", "share_of_atoms": 0.458, "formation_energy_eV_per_atom": -0.14, "structure_is_by_analogy": true}, {"formula": "Y5Os2", "space_group": "C2/c", "share_of_atoms": 0.073, "formation_energy_eV_per_atom": -0.249, "structure_is_by_analogy": true}], "energy_above_that_mixture_meV_per_atom": -23}, "notes_on_the_results": {"notes": ["The relaxed crystal is itself among the listed phases, one built by analogy with a form of YFeCo.", "Against the structure on which the magnetic orders were first compared, the lowest one's relaxation strains the crystal by up to 3.6%."]}, "run_times": {"relaxation_and_ground_state": ["r²SCAN single point, 7 runs (6 atoms): from 8 s (5×5×5 k-mesh, spin-polarised) to 28 s (480 k-points, spin-polarised, light settings) on 4 vCPUs, summing to 2.1 min.", "r²SCAN single point, 8 runs (spin-polarised): from 14 s (12 atoms, 216 k-points, light settings) to 48 s (24 atoms, 120 k-points, light settings) on 16 vCPUs (Intel Xeon), summing to 3.7 min.", "r²SCAN relaxation (6 atoms, 384 k-points, spin-polarised, 6 steps): 72 s on 4 vCPUs (Intel Xeon Platinum 8275CL).", "r²SCAN relaxation, 2 runs (6 atoms, spin-polarised): 27 s (384 k-points, 6 steps) and 33 s (10×10×10 k-mesh, 4 steps) on 16 vCPUs (Intel Xeon).", "r²SCAN single point with band energies (6 atoms, 10×10×10 k-mesh, bands at 578 k-points, spin-polarised): 29 s on 16 vCPUs (Intel Xeon).", "r²SCAN single point with density of states (6 atoms, 6×6×6 k-mesh, 12×12×12 k-mesh for the density of states, spin-polarised): 16 s on 16 vCPUs (Intel Xeon).", "r²SCAN+SOC single point with density of states (6 atoms, 6×6×6 k-mesh, 12×12×12 k-mesh for the density of states): 34 s on 16 vCPUs (Intel Xeon).", "Together these used 1.8 vCPU-hours."]}}